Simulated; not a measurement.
{"material": "amorphous Hf₀.₅Zr₀.₅O₁.₇₁N₀.₁₉ on 4H-SiC", "family": "amorphous insulators on GaN and silicon carbide", "design": {"channel": "4H-SiC", "host": "Zr", "guest": "Hf", "share": 0.5, "nitrogen": 0.1}, "what": "one periodic stack of amorphous Hf₀.₅Zr₀.₅O₁.₇₁N₀.₁₉ and 4H-SiC(0001), with two interfaces", "formula": "Hf16Zr16C120H24N8O64Si120", "method": "Quenched from the melt with the learned potential PET-MAD, and partly relaxed in r²SCAN with the channel's inner planes held. The barriers use this stack's line-up, HSE06 edges for the channel, and dielectric-dependent PBE0 edges for the vibrating glass. The channel is two mirrored halves, whose backs are capped with hydrogen and face each other across a gap.", "check_against_measurements": {"summary": "Barriers for holes were compared with 18 photoemission values from three groups, mostly of simple oxides on GaN. A change of insulator within one group's values was 0.63 eV off, against 1.03 eV for predicting no change, but among the metal oxides alone it was hardly better than predicting no change. Barriers for electrons failed the same check (1.6 eV off, no better than no change), and oxynitrides, the interface's own dipole and the other properties are unchecked.", "properties": {"barrier for holes": {"bar": "missed, with an error in a change of 0.63 eV, where 0.5 was allowed and predicting no change gives 1.03", "least_change_taken_as_resolved": "0.65 eV"}}, "failed": {"barrier for electrons": "an error in a change of 1.63 eV, against a bar of 0.50 and 1.60 for predicting no change"}}, "known_limit": "Against 12 measured cases on GaN and SiC, ten of this method's conduction edges were within about 0.8 eV, as often high as low. MgO's was about 3 eV too low, and that of an oxide of Al and Ti 1.5 eV too high. So a change in the barrier for electrons between insulators was no better than predicting none.", "caveats": ["By our own rule, a cell is partly crystallised if its cations' strongest Bragg peak is over half a perfect crystal's. Glassy ones have 0.15 to 0.4 of it, and some lie between.", "The hybrid's gaps of these glasses can miss those of real films by about 2 eV either way. Silica's is 9.9 eV against a measured 8.9 (Afanas'ev and Stesmans, 2000), and MgO's barriers on GaN are 2.3 eV for holes and 0.1 for electrons, against a measured 1.2 and 2.8 (Supardan and colleagues, 2019)."], "against_photoemission": "This very pair wasn't compared. In the check's Al₂Hf₂O₇ on 4H-SiC, the insulator's conduction edge over the channel's valence edge is 0.24 eV below one group's measured value, and the barrier for holes is 1.01 eV above one group's measured value. In the check's HfO₂ on 4H-SiC, the insulator's conduction edge over the channel's valence edge is 0.23 eV above one group's measured value, and the barrier for holes is 0.57 eV above one group's measured value. Nitrogen moves the valence edge, and this design may miss by another amount.", "quench_ps": 13.8, "partly_crystallised": false, "strongest_bragg_peak_of_the_cations": 0.438, "barriers_ev": {"electrons": 0.17, "holes": 1.571}, "r2scan_gap_at_one_k_point_ev": 2.819, "largest_force_left_ev_angstrom": 0.04, "structure_from_learned_potential": {"lattice_angstrom": [[9.228, 5.328, 0.0], [-9.228, 5.328, 0.0], [0.0, 0.0, 43.858]], "sites_fractional": [["Si", 0.9972, 0.5017, 0.6261], ["Si", 0.1676, 0.8364, 0.6248], ["Si", 0.0025, 0.0073, 0.6255], ["Si", 0.1706, 0.3378, 0.6252], ["Si", 0.3315, 0.67, 0.6234], ["Si", 0.3321, 0.1677, 0.6249], ["Si", 0.5031, 0.506, 0.6264], ["Si", 0.6706, 0.834, 0.6236], ["Si", 0.5029, 0.0011, 0.6239], ["Si", 0.667, 0.3364, 0.6234], ["Si", 0.836, 0.6703, 0.6266], ["Si", 0.83, 0.1663, 0.6257], ["C", 0.1633, 0.6678, 0.6106], ["C", 0.3353, 0.0017, 0.6109], ["C", 0.1686, 0.1711, 0.6103], ["C", 0.3356, 0.5035, 0.6106], ["C", 0.5022, 0.8347, 0.6102], ["C", 0.4987, 0.3364, 0.6116], ["C", 0.6693, 0.6674, 0.6108], ["C", 0.8346, 0.0033, 0.6106], ["C", 0.6666, 0.1682, 0.61], ["C", 0.8344, 0.5038, 0.6105], ["C", 0.0014, 0.8381, 0.6115], ["C", 0.9999, 0.3349, 0.6125], ["Si", 0.1653, 0.6665, 0.5675], ["Si", 0.3335, 0.0003, 0.5675], ["Si", 0.1669, 0.1675, 0.5674], ["Si", 0.3339, 0.5002, 0.5676], ["Si", 0.5005, 0.8335, 0.5672], ["Si", 0.4994, 0.3342, 0.5679], ["Si", 0.6671, 0.6663, 0.5676], ["Si", 0.8338, 0.0008, 0.5675], ["Si", 0.6667, 0.1667, 0.5672], ["Si", 0.8339, 0.5012, 0.5676], ["Si", 1.0, 0.8341, 0.568], ["Si", 0.9998, 0.3336, 0.5682], ["C", 0.1667, 0.5, 0.5532], ["C", 0.3333, 0.8333, 0.5532], ["C", 0.1667, 1.0, 0.5532], ["C", 0.3333, 0.3333, 0.5532], ["C", 0.5, 0.6667, 0.5532], ["C", 0.5, 0.1667, 0.5532], ["C", 0.6667, 0.5, 0.5532], ["C", 0.8333, 0.8333, 0.5532], ["C", 0.6667, 1.0, 0.5532], ["C", 0.8333, 0.3333, 0.5532], ["C", 0.0, 0.6667, 0.5532], ["C", 0.0, 0.1667, 0.5532], ["Si", 0.1667, 0.5, 0.51], ["Si", 0.3333, 0.8333, 0.51], ["Si", 0.1667, 1.0, 0.51], ["Si", 0.3333, 0.3333, 0.51], ["Si", 0.5, 0.6667, 0.51], ["Si", 0.5, 0.1667, 0.51], ["Si", 0.6667, 0.5, 0.51], ["Si", 0.8333, 0.8333, 0.51], ["Si", 0.6667, 1.0, 0.51], ["Si", 0.8333, 0.3333, 0.51], ["Si", 0.0, 0.6667, 0.51], ["Si", 0.0, 0.1667, 0.51], ["C", 0.1667, 0.6667, 0.4956], ["C", 0.3333, 0.0, 0.4956], ["C", 0.1667, 0.1667, 0.4956], ["C", 0.3333, 0.5, 0.4956], ["C", 0.5, 0.8333, 0.4956], ["C", 0.5, 0.3333, 0.4956], ["C", 0.6667, 0.6667, 0.4956], ["C", 0.8333, 0.0, 0.4956], ["C", 0.6667, 0.1667, 0.4956], ["C", 0.8333, 0.5, 0.4956], ["C", 0.0, 0.8333, 0.4956], ["C", 0.0, 0.3333, 0.4956], ["Si", 0.1667, 0.6667, 0.4526], ["Si", 0.3333, 0.0, 0.4526], ["Si", 0.1667, 0.1667, 0.4526], ["Si", 0.3333, 0.5, 0.4526], ["Si", 0.5, 0.8333, 0.4526], ["Si", 0.5, 0.3333, 0.4526], ["Si", 0.6667, 0.6667, 0.4526], ["Si", 0.8333, 0.0, 0.4526], ["Si", 0.6667, 0.1667, 0.4526], ["Si", 0.8333, 0.5, 0.4526], ["Si", 0.0, 0.8333, 0.4526], ["Si", 0.0, 0.3333, 0.4526], ["C", 1.0, 0.5, 0.4384], ["C", 0.1667, 0.8333, 0.4384], ["C", 0.0, 0.0, 0.4384], ["C", 0.1667, 0.3333, 0.4384], ["C", 0.3333, 0.6667, 0.4384], ["C", 0.3333, 0.1667, 0.4384], ["C", 0.5, 0.5, 0.4384], ["C", 0.6667, 0.8333, 0.4384], ["C", 0.5, 1.0, 0.4384], ["C", 0.6667, 0.3333, 0.4384], ["C", 0.8333, 0.6667, 0.4384], ["C", 0.8333, 0.1667, 0.4384], ["Si", 1.0, 0.5, 0.3952], ["Si", 0.1667, 0.8333, 0.3952], ["Si", 0.0, 0.0, 0.3952], ["Si", 0.1667, 0.3333, 0.3952], ["Si", 0.3333, 0.6667, 0.3952], ["Si", 0.3333, 0.1667, 0.3952], ["Si", 0.5, 0.5, 0.3952], ["Si", 0.6667, 0.8333, 0.3952], ["Si", 0.5, 1.0, 0.3952], ["Si", 0.6667, 0.3333, 0.3952], ["Si", 0.8333, 0.6667, 0.3952], ["Si", 0.8333, 0.1667, 0.3952], ["C", 0.1667, 0.6667, 0.3808], ["C", 0.3333, 0.0, 0.3808], ["C", 0.1667, 0.1667, 0.3808], ["C", 0.3333, 0.5, 0.3808], ["C", 0.5, 0.8333, 0.3808], ["C", 0.5, 0.3333, 0.3808], ["C", 0.6667, 0.6667, 0.3808], ["C", 0.8333, 0.0, 0.3808], ["C", 0.6667, 0.1667, 0.3808], ["C", 0.8333, 0.5, 0.3808], ["C", 0.0, 0.8333, 0.3808], ["C", 0.0, 0.3333, 0.3808], ["H", 0.1667, 0.6667, 0.3564], ["H", 0.3333, 0.0, 0.3564], ["H", 0.1667, 0.1667, 0.3564], ["H", 0.3333, 0.5, 0.3564], ["H", 0.5, 0.8333, 0.3564], ["H", 0.5, 0.3333, 0.3564], ["H", 0.6667, 0.6667, 0.3564], ["H", 0.8333, 0.0, 0.3564], ["H", 0.6667, 0.1667, 0.3564], ["H", 0.8333, 0.5, 0.3564], ["H", 0.0, 0.8333, 0.3564], ["H", 0.0, 0.3333, 0.3564], ["Si", 0.9973, 0.5006, 0.0005], ["Si", 0.1621, 0.833, 0.9992], ["Si", 0.9964, 0.001, 0.9998], ["Si", 0.1634, 0.3334, 0.9996], ["Si", 0.3307, 0.6676, 0.9993], ["Si", 0.326, 0.1682, 0.9981], ["Si", 0.4982, 0.5, 0.9998], ["Si", 0.6632, 0.8343, 0.0001], ["Si", 0.4948, 0.001, 0.0006], ["Si", 0.6638, 0.3326, 0.0003], ["Si", 0.8307, 0.6659, 0.9993], ["Si", 0.8314, 0.1679, 0.0008], ["C", 0.1642, 0.6672, 0.0142], ["C", 0.3286, 0.0016, 0.0131], ["C", 0.1624, 0.1669, 0.0147], ["C", 0.3316, 0.5005, 0.0136], ["C", 0.4969, 0.8342, 0.0143], ["C", 0.4959, 0.3324, 0.0135], ["C", 0.6645, 0.6678, 0.0138], ["C", 0.83, 0.0002, 0.0141], ["C", 0.664, 0.1662, 0.0145], ["C", 0.8312, 0.5002, 0.0145], ["C", 0.9965, 0.8337, 0.0135], ["C", 0.9974, 0.3341, 0.0143], ["Si", 0.1663, 0.6668, 0.0572], ["Si", 0.3323, 0.0004, 0.0569], ["Si", 0.1662, 0.1667, 0.0573], ["Si", 0.3331, 0.5, 0.057], ["Si", 0.4993, 0.8332, 0.0574], ["Si", 0.4988, 0.333, 0.057], ["Si", 0.6664, 0.6669, 0.0572], ["Si", 0.8328, 1.0, 0.0574], ["Si", 0.6663, 0.1666, 0.0576], ["Si", 0.8331, 0.5002, 0.0574], ["Si", 0.9995, 0.8334, 0.057], ["Si", 0.9997, 0.3335, 0.0575], ["C", 0.1667, 0.5, 0.0716], ["C", 0.3333, 0.8333, 0.0716], ["C", 0.1667, 1.0, 0.0716], ["C", 0.3333, 0.3333, 0.0716], ["C", 0.5, 0.6667, 0.0716], ["C", 0.5, 0.1667, 0.0716], ["C", 0.6667, 0.5, 0.0716], ["C", 0.8333, 0.8333, 0.0716], ["C", 0.6667, 1.0, 0.0716], ["C", 0.8333, 0.3333, 0.0716], ["C", 0.0, 0.6667, 0.0716], ["C", 0.0, 0.1667, 0.0716], ["Si", 0.1667, 0.5, 0.1148], ["Si", 0.3333, 0.8333, 0.1148], ["Si", 0.1667, 1.0, 0.1148], ["Si", 0.3333, 0.3333, 0.1148], ["Si", 0.5, 0.6667, 0.1148], ["Si", 0.5, 0.1667, 0.1148], ["Si", 0.6667, 0.5, 0.1148], ["Si", 0.8333, 0.8333, 0.1148], ["Si", 0.6667, 1.0, 0.1148], ["Si", 0.8333, 0.3333, 0.1148], ["Si", 0.0, 0.6667, 0.1148], ["Si", 0.0, 0.1667, 0.1148], ["C", 0.1667, 0.6667, 0.1292], ["C", 0.3333, 0.0, 0.1292], ["C", 0.1667, 0.1667, 0.1292], ["C", 0.3333, 0.5, 0.1292], ["C", 0.5, 0.8333, 0.1292], ["C", 0.5, 0.3333, 0.1292], ["C", 0.6667, 0.6667, 0.1292], ["C", 0.8333, 0.0, 0.1292], ["C", 0.6667, 0.1667, 0.1292], ["C", 0.8333, 0.5, 0.1292], ["C", 0.0, 0.8333, 0.1292], ["C", 0.0, 0.3333, 0.1292], ["Si", 0.1667, 0.6667, 0.1722], ["Si", 0.3333, 0.0, 0.1722], ["Si", 0.1667, 0.1667, 0.1722], ["Si", 0.3333, 0.5, 0.1722], ["Si", 0.5, 0.8333, 0.1722], ["Si", 0.5, 0.3333, 0.1722], ["Si", 0.6667, 0.6667, 0.1722], ["Si", 0.8333, 0.0, 0.1722], ["Si", 0.6667, 0.1667, 0.1722], ["Si", 0.8333, 0.5, 0.1722], ["Si", 0.0, 0.8333, 0.1722], ["Si", 0.0, 0.3333, 0.1722], ["C", 1.0, 0.5, 0.1865], ["C", 0.1667, 0.8333, 0.1865], ["C", 0.0, 0.0, 0.1865], ["C", 0.1667, 0.3333, 0.1865], ["C", 0.3333, 0.6667, 0.1865], ["C", 0.3333, 0.1667, 0.1865], ["C", 0.5, 0.5, 0.1865], ["C", 0.6667, 0.8333, 0.1865], ["C", 0.5, 1.0, 0.1865], ["C", 0.6667, 0.3333, 0.1865], ["C", 0.8333, 0.6667, 0.1865], ["C", 0.8333, 0.1667, 0.1865], ["Si", 1.0, 0.5, 0.2296], ["Si", 0.1667, 0.8333, 0.2296], ["Si", 0.0, 0.0, 0.2296], ["Si", 0.1667, 0.3333, 0.2296], ["Si", 0.3333, 0.6667, 0.2296], ["Si", 0.3333, 0.1667, 0.2296], ["Si", 0.5, 0.5, 0.2296], ["Si", 0.6667, 0.8333, 0.2296], ["Si", 0.5, 1.0, 0.2296], ["Si", 0.6667, 0.3333, 0.2296], ["Si", 0.8333, 0.6667, 0.2296], ["Si", 0.8333, 0.1667, 0.2296], ["C", 0.1667, 0.6667, 0.244], ["C", 0.3333, 0.0, 0.244], ["C", 0.1667, 0.1667, 0.244], ["C", 0.3333, 0.5, 0.244], ["C", 0.5, 0.8333, 0.244], ["C", 0.5, 0.3333, 0.244], ["C", 0.6667, 0.6667, 0.244], ["C", 0.8333, 0.0, 0.244], ["C", 0.6667, 0.1667, 0.244], ["C", 0.8333, 0.5, 0.244], ["C", 0.0, 0.8333, 0.244], ["C", 0.0, 0.3333, 0.244], ["H", 0.1667, 0.6667, 0.2684], ["H", 0.3333, 0.0, 0.2684], ["H", 0.1667, 0.1667, 0.2684], ["H", 0.3333, 0.5, 0.2684], ["H", 0.5, 0.8333, 0.2684], ["H", 0.5, 0.3333, 0.2684], ["H", 0.6667, 0.6667, 0.2684], ["H", 0.8333, 0.0, 0.2684], ["H", 0.6667, 0.1667, 0.2684], ["H", 0.8333, 0.5, 0.2684], ["H", 0.0, 0.8333, 0.2684], ["H", 0.0, 0.3333, 0.2684], ["O", 0.2239, 0.5736, 0.7238], ["Zr", 0.3832, 0.6303, 0.8076], ["Hf", 0.3974, 0.7558, 0.8708], ["O", 0.667, 0.335, 0.9633], ["Zr", 0.8453, 0.1559, 0.8196], ["O", 0.6819, 0.8356, 0.661], ["O", 0.5184, 0.7105, 0.7065], ["O", 0.635, 0.6229, 0.9063], ["N", 0.5569, 0.2115, 0.7139], ["Zr", 0.6813, 0.4928, 0.9343], ["N", 0.6793, 0.2163, 0.8329], ["O", 0.9884, 0.3139, 0.8442], ["O", 0.6733, 0.3371, 0.6602], ["O", 0.8927, 0.7207, 0.7257], ["Zr", 0.2742, 0.2414, 0.8147], ["Zr", 0.4879, 0.6551, 0.9325], ["O", 0.2769, 0.1823, 0.7696], ["Zr", 0.4579, 0.3068, 0.7381], ["O", 0.7233, 0.1651, 0.9056], ["O", 0.4661, 0.9282, 0.7223], ["O", 0.19, 0.3482, 0.6632], ["Hf", 0.6901, 0.4088, 0.8163], ["O", 0.0246, 0.7711, 0.84], ["Hf", 0.8027, 0.551, 0.7546], ["O", 0.0369, 0.249, 0.7225], ["O", 0.9841, 0.503, 0.6642], ["O", 0.6562, 0.8414, 0.962], ["O", 0.5084, 0.3398, 0.9016], ["O", 0.7495, 0.1231, 0.72], ["Hf", 0.0818, 0.6409, 0.8138], ["O", 0.4281, 0.0788, 0.8714], ["Zr", 0.1776, 0.6796, 0.936], ["O", 0.0146, 0.0341, 0.6622], ["O", 0.7521, 0.6276, 0.7946], ["O", 0.4571, 0.7691, 0.7739], ["O", 0.1536, 0.8187, 0.9619], ["Hf", 0.1725, 0.3973, 0.7552], ["N", 0.2214, 0.6053, 0.842], ["O", 0.4384, 0.8798, 0.8333], ["N", 0.9679, 0.9474, 0.7809], ["O", 0.1396, 0.0379, 0.899], ["Hf", 0.8984, 0.0669, 0.7482], ["Hf", 0.345, 0.5429, 0.6895], ["N", 0.3582, 0.5622, 0.8957], ["Hf", 0.1385, 0.1579, 0.9362], ["O", 0.5077, 0.5256, 0.6643], ["Hf", 0.1493, 0.4186, 0.8739], ["Zr", 0.6297, 0.2674, 0.8805], ["O", 0.0703, 0.5112, 0.9048], ["O", 0.6382, 0.3327, 0.7677], ["O", 0.1897, 0.8412, 0.7203], ["O", 0.0012, 0.5, 0.9623], ["Zr", 0.2033, 0.9431, 0.872], ["O", 0.8092, 0.1598, 0.6632], ["Hf", 0.4979, 0.491, 0.872], ["Hf", 0.4539, 0.0731, 0.8232], ["N", 0.3315, 0.6685, 0.96], ["Zr", 0.7789, 0.3024, 0.6921], ["O", 0.1735, 0.8378, 0.6629], ["Hf", 0.5981, 0.1155, 0.7522], ["Hf", 0.6295, 0.9333, 0.6945], ["O", 0.8904, 0.4796, 0.7207], ["Zr", 0.1439, 0.9706, 0.7562], ["O", 0.3223, 0.6704, 0.6603], ["O", 0.0402, 0.254, 0.9078], ["O", 0.255, 0.8025, 0.8949], ["O", 0.2861, 0.1194, 0.7174], ["N", 0.4721, 0.2936, 0.8202], ["O", 0.4988, 0.0064, 0.9628], ["O", 0.831, 0.9724, 0.8345], ["O", 0.2827, 0.3498, 0.8549], ["O", 0.8201, 0.6509, 0.9622], ["Zr", 0.2923, 0.7571, 0.7507], ["O", 0.6254, 0.5203, 0.729], ["O", 0.1524, 0.3246, 0.9626], ["O", 0.318, 0.1529, 0.6625], ["O", 0.7643, 0.8918, 0.7199], ["O", 0.5467, 0.8479, 0.9062], ["O", 0.5056, 0.9934, 0.6622], ["O", 0.3334, 0.4388, 0.7871], ["O", 0.1447, 0.7873, 0.7791], ["Zr", 0.358, 0.0106, 0.6922], ["N", 0.8455, 0.6791, 0.6661], ["O", 0.9939, 0.0093, 0.9624], ["O", 0.7951, 0.4255, 0.9087], ["O", 0.4169, 0.0229, 0.7768], ["O", 0.0214, 0.2388, 0.7828], ["O", 0.0333, 0.0141, 0.7244], ["O", 0.8269, 0.1668, 0.9624], ["O", 0.2357, 0.0376, 0.8293], ["O", 0.1823, 0.5695, 0.7806], ["Hf", 0.1477, 0.172, 0.6935], ["O", 0.3154, 0.3776, 0.7209], ["Zr", 0.9156, 0.3364, 0.9278], ["Zr", 0.8791, 0.8271, 0.8167], ["Zr", 0.6448, 0.0057, 0.9372], ["O", 0.8972, 0.4941, 0.7946], ["O", 0.5101, 0.5084, 0.9617], ["O", 0.5171, 0.6571, 0.8431], ["Hf", 0.7096, 0.6959, 0.6985], ["Hf", 0.0049, 0.6767, 0.6915], ["O", 0.304, 0.171, 0.9612], ["O", 0.6872, 0.4803, 0.8573], ["O", 0.7402, 0.0813, 0.7774]]}, "structure_after_r2scan": {"lattice_angstrom": [[9.228, 5.328, 0.0], [-9.228, 5.328, 0.0], [0.0, 0.0, 43.858]], "sites_fractional": [["Si", 0.999, 0.4999, 0.6255], ["Si", 0.1687, 0.8344, 0.6246], ["Si", 0.0037, 0.0053, 0.6253], ["Si", 0.1719, 0.3353, 0.6252], ["Si", 0.3328, 0.6678, 0.6239], ["Si", 0.3337, 0.1655, 0.6251], ["Si", 0.5052, 0.5043, 0.6261], ["Si", 0.672, 0.8323, 0.6235], ["Si", 0.5051, 0.9993, 0.6239], ["Si", 0.6686, 0.3348, 0.6236], ["Si", 0.8373, 0.6682, 0.6262], ["Si", 0.8323, 0.1657, 0.6252], ["C", 0.1656, 0.6665, 0.6105], ["C", 0.337, 0.0002, 0.611], ["C", 0.1701, 0.1692, 0.6103], ["C", 0.3368, 0.5019, 0.6108], ["C", 0.5032, 0.8327, 0.6103], ["C", 0.5001, 0.3345, 0.6116], ["C", 0.6706, 0.6661, 0.6105], ["C", 0.8358, 0.0018, 0.6105], ["C", 0.6679, 0.1671, 0.6099], ["C", 0.8354, 0.5017, 0.6103], ["C", 0.0028, 0.8367, 0.6113], ["C", 0.0022, 0.3336, 0.6121], ["Si", 0.1657, 0.6662, 0.5675], ["Si", 0.3339, 0.0, 0.5675], ["Si", 0.1673, 0.1672, 0.5675], ["Si", 0.3341, 0.5, 0.5676], ["Si", 0.5006, 0.8331, 0.5673], ["Si", 0.4996, 0.3337, 0.5679], ["Si", 0.6674, 0.666, 0.5676], ["Si", 0.8339, 0.0005, 0.5675], ["Si", 0.6668, 0.1665, 0.5672], ["Si", 0.8339, 0.5008, 0.5675], ["Si", 0.0001, 0.8338, 0.5679], ["Si", 0.0003, 0.3333, 0.5681], ["C", 0.1667, 0.5, 0.5532], ["C", 0.3333, 0.8333, 0.5532], ["C", 0.1667, 1.0, 0.5532], ["C", 0.3333, 0.3333, 0.5532], ["C", 0.5, 0.6667, 0.5532], ["C", 0.5, 0.1667, 0.5532], ["C", 0.6667, 0.5, 0.5532], ["C", 0.8333, 0.8333, 0.5532], ["C", 0.6667, 1.0, 0.5532], ["C", 0.8333, 0.3333, 0.5532], ["C", 0.0, 0.6667, 0.5532], ["C", 0.0, 0.1667, 0.5532], ["Si", 0.1667, 0.5, 0.51], ["Si", 0.3333, 0.8333, 0.51], ["Si", 0.1667, 1.0, 0.51], ["Si", 0.3333, 0.3333, 0.51], ["Si", 0.5, 0.6667, 0.51], ["Si", 0.5, 0.1667, 0.51], ["Si", 0.6667, 0.5, 0.51], ["Si", 0.8333, 0.8333, 0.51], ["Si", 0.6667, 1.0, 0.51], ["Si", 0.8333, 0.3333, 0.51], ["Si", 0.0, 0.6667, 0.51], ["Si", 0.0, 0.1667, 0.51], ["C", 0.1667, 0.6667, 0.4956], ["C", 0.3333, 0.0, 0.4956], ["C", 0.1667, 0.1667, 0.4956], ["C", 0.3333, 0.5, 0.4956], ["C", 0.5, 0.8333, 0.4956], ["C", 0.5, 0.3333, 0.4956], ["C", 0.6667, 0.6667, 0.4956], ["C", 0.8333, 0.0, 0.4956], ["C", 0.6667, 0.1667, 0.4956], ["C", 0.8333, 0.5, 0.4956], ["C", 0.0, 0.8333, 0.4956], ["C", 0.0, 0.3333, 0.4956], ["Si", 0.1667, 0.6667, 0.4526], ["Si", 0.3333, 0.0, 0.4526], ["Si", 0.1667, 0.1667, 0.4526], ["Si", 0.3333, 0.5, 0.4526], ["Si", 0.5, 0.8333, 0.4526], ["Si", 0.5, 0.3333, 0.4526], ["Si", 0.6667, 0.6667, 0.4526], ["Si", 0.8333, 0.0, 0.4526], ["Si", 0.6667, 0.1667, 0.4526], ["Si", 0.8333, 0.5, 0.4526], ["Si", 0.0, 0.8333, 0.4526], ["Si", 0.0, 0.3333, 0.4526], ["C", 1.0, 0.5, 0.4384], ["C", 0.1667, 0.8333, 0.4384], ["C", 0.0, 0.0, 0.4384], ["C", 0.1667, 0.3333, 0.4384], ["C", 0.3333, 0.6667, 0.4384], ["C", 0.3333, 0.1667, 0.4384], ["C", 0.5, 0.5, 0.4384], ["C", 0.6667, 0.8333, 0.4384], ["C", 0.5, 1.0, 0.4384], ["C", 0.6667, 0.3333, 0.4384], ["C", 0.8333, 0.6667, 0.4384], ["C", 0.8333, 0.1667, 0.4384], ["Si", 1.0, 0.5, 0.3952], ["Si", 0.1667, 0.8333, 0.3952], ["Si", 0.0, 0.0, 0.3952], ["Si", 0.1667, 0.3333, 0.3952], ["Si", 0.3333, 0.6667, 0.3952], ["Si", 0.3333, 0.1667, 0.3952], ["Si", 0.5, 0.5, 0.3952], ["Si", 0.6667, 0.8333, 0.3952], ["Si", 0.5, 1.0, 0.3952], ["Si", 0.6667, 0.3333, 0.3952], ["Si", 0.8333, 0.6667, 0.3952], ["Si", 0.8333, 0.1667, 0.3952], ["C", 0.1667, 0.6667, 0.3808], ["C", 0.3333, 0.0, 0.3808], ["C", 0.1667, 0.1667, 0.3808], ["C", 0.3333, 0.5, 0.3808], ["C", 0.5, 0.8333, 0.3808], ["C", 0.5, 0.3333, 0.3808], ["C", 0.6667, 0.6667, 0.3808], ["C", 0.8333, 0.0, 0.3808], ["C", 0.6667, 0.1667, 0.3808], ["C", 0.8333, 0.5, 0.3808], ["C", 0.0, 0.8333, 0.3808], ["C", 0.0, 0.3333, 0.3808], ["H", 0.1667, 0.6667, 0.3564], ["H", 0.3333, 0.0, 0.3564], ["H", 0.1667, 0.1667, 0.3564], ["H", 0.3333, 0.5, 0.3564], ["H", 0.5, 0.8333, 0.3564], ["H", 0.5, 0.3333, 0.3564], ["H", 0.6667, 0.6667, 0.3564], ["H", 0.8333, 0.0, 0.3564], ["H", 0.6667, 0.1667, 0.3564], ["H", 0.8333, 0.5, 0.3564], ["H", 0.0, 0.8333, 0.3564], ["H", 0.0, 0.3333, 0.3564], ["Si", 0.9976, 0.4985, 0.0004], ["Si", 0.1626, 0.8308, 0.9992], ["Si", 0.9971, 0.9991, 0.9998], ["Si", 0.1633, 0.3309, 0.9996], ["Si", 0.3312, 0.6658, 0.9994], ["Si", 0.3274, 0.1666, 0.9986], ["Si", 0.4988, 0.4982, 0.0002], ["Si", 0.6638, 0.8328, 0.0006], ["Si", 0.4959, 0.9996, 0.0007], ["Si", 0.6636, 0.3306, 0.0008], ["Si", 0.8312, 0.6642, 0.9995], ["Si", 0.8317, 0.1663, 0.0011], ["C", 0.1644, 0.6653, 0.0142], ["C", 0.3292, 0.9997, 0.0132], ["C", 0.163, 0.1652, 0.0147], ["C", 0.3316, 0.4985, 0.0135], ["C", 0.4973, 0.8329, 0.0144], ["C", 0.4964, 0.331, 0.014], ["C", 0.6652, 0.6665, 0.014], ["C", 0.8309, 0.9989, 0.0141], ["C", 0.6644, 0.1648, 0.0147], ["C", 0.8317, 0.4985, 0.0145], ["C", 0.9972, 0.8321, 0.0135], ["C", 0.9979, 0.3327, 0.0143], ["Si", 0.1663, 0.6664, 0.0572], ["Si", 0.3323, 1.0, 0.0569], ["Si", 0.1662, 0.1664, 0.0573], ["Si", 0.333, 0.4995, 0.057], ["Si", 0.4993, 0.833, 0.0574], ["Si", 0.4988, 0.3327, 0.0571], ["Si", 0.6665, 0.6667, 0.0572], ["Si", 0.833, 0.9997, 0.0574], ["Si", 0.6663, 0.1663, 0.0576], ["Si", 0.8333, 0.4999, 0.0574], ["Si", 0.9996, 0.8331, 0.0569], ["Si", 0.9997, 0.3332, 0.0574], ["C", 0.1667, 0.5, 0.0716], ["C", 0.3333, 0.8333, 0.0716], ["C", 0.1667, 1.0, 0.0716], ["C", 0.3333, 0.3333, 0.0716], ["C", 0.5, 0.6667, 0.0716], ["C", 0.5, 0.1667, 0.0716], ["C", 0.6667, 0.5, 0.0716], ["C", 0.8333, 0.8333, 0.0716], ["C", 0.6667, 1.0, 0.0716], ["C", 0.8333, 0.3333, 0.0716], ["C", 0.0, 0.6667, 0.0716], ["C", 0.0, 0.1667, 0.0716], ["Si", 0.1667, 0.5, 0.1148], ["Si", 0.3333, 0.8333, 0.1148], ["Si", 0.1667, 1.0, 0.1148], ["Si", 0.3333, 0.3333, 0.1148], ["Si", 0.5, 0.6667, 0.1148], ["Si", 0.5, 0.1667, 0.1148], ["Si", 0.6667, 0.5, 0.1148], ["Si", 0.8333, 0.8333, 0.1148], ["Si", 0.6667, 1.0, 0.1148], ["Si", 0.8333, 0.3333, 0.1148], ["Si", 0.0, 0.6667, 0.1148], ["Si", 0.0, 0.1667, 0.1148], ["C", 0.1667, 0.6667, 0.1292], ["C", 0.3333, 0.0, 0.1292], ["C", 0.1667, 0.1667, 0.1292], ["C", 0.3333, 0.5, 0.1292], ["C", 0.5, 0.8333, 0.1292], ["C", 0.5, 0.3333, 0.1292], ["C", 0.6667, 0.6667, 0.1292], ["C", 0.8333, 0.0, 0.1292], ["C", 0.6667, 0.1667, 0.1292], ["C", 0.8333, 0.5, 0.1292], ["C", 0.0, 0.8333, 0.1292], ["C", 0.0, 0.3333, 0.1292], ["Si", 0.1667, 0.6667, 0.1722], ["Si", 0.3333, 0.0, 0.1722], ["Si", 0.1667, 0.1667, 0.1722], ["Si", 0.3333, 0.5, 0.1722], ["Si", 0.5, 0.8333, 0.1722], ["Si", 0.5, 0.3333, 0.1722], ["Si", 0.6667, 0.6667, 0.1722], ["Si", 0.8333, 0.0, 0.1722], ["Si", 0.6667, 0.1667, 0.1722], ["Si", 0.8333, 0.5, 0.1722], ["Si", 0.0, 0.8333, 0.1722], ["Si", 0.0, 0.3333, 0.1722], ["C", 1.0, 0.5, 0.1865], ["C", 0.1667, 0.8333, 0.1865], ["C", 0.0, 0.0, 0.1865], ["C", 0.1667, 0.3333, 0.1865], ["C", 0.3333, 0.6667, 0.1865], ["C", 0.3333, 0.1667, 0.1865], ["C", 0.5, 0.5, 0.1865], ["C", 0.6667, 0.8333, 0.1865], ["C", 0.5, 1.0, 0.1865], ["C", 0.6667, 0.3333, 0.1865], ["C", 0.8333, 0.6667, 0.1865], ["C", 0.8333, 0.1667, 0.1865], ["Si", 1.0, 0.5, 0.2296], ["Si", 0.1667, 0.8333, 0.2296], ["Si", 0.0, 0.0, 0.2296], ["Si", 0.1667, 0.3333, 0.2296], ["Si", 0.3333, 0.6667, 0.2296], ["Si", 0.3333, 0.1667, 0.2296], ["Si", 0.5, 0.5, 0.2296], ["Si", 0.6667, 0.8333, 0.2296], ["Si", 0.5, 1.0, 0.2296], ["Si", 0.6667, 0.3333, 0.2296], ["Si", 0.8333, 0.6667, 0.2296], ["Si", 0.8333, 0.1667, 0.2296], ["C", 0.1667, 0.6667, 0.244], ["C", 0.3333, 0.0, 0.244], ["C", 0.1667, 0.1667, 0.244], ["C", 0.3333, 0.5, 0.244], ["C", 0.5, 0.8333, 0.244], ["C", 0.5, 0.3333, 0.244], ["C", 0.6667, 0.6667, 0.244], ["C", 0.8333, 0.0, 0.244], ["C", 0.6667, 0.1667, 0.244], ["C", 0.8333, 0.5, 0.244], ["C", 0.0, 0.8333, 0.244], ["C", 0.0, 0.3333, 0.244], ["H", 0.1667, 0.6667, 0.2684], ["H", 0.3333, 0.0, 0.2684], ["H", 0.1667, 0.1667, 0.2684], ["H", 0.3333, 0.5, 0.2684], ["H", 0.5, 0.8333, 0.2684], ["H", 0.5, 0.3333, 0.2684], ["H", 0.6667, 0.6667, 0.2684], ["H", 0.8333, 0.0, 0.2684], ["H", 0.6667, 0.1667, 0.2684], ["H", 0.8333, 0.5, 0.2684], ["H", 0.0, 0.8333, 0.2684], ["H", 0.0, 0.3333, 0.2684], ["O", 0.2287, 0.5591, 0.7242], ["Zr", 0.3885, 0.6261, 0.8079], ["Hf", 0.4029, 0.7518, 0.8708], ["O", 0.6638, 0.3307, 0.9638], ["Zr", 0.8498, 0.1478, 0.8188], ["O", 0.6834, 0.8302, 0.6609], ["O", 0.5206, 0.7013, 0.7066], ["O", 0.6403, 0.6214, 0.9074], ["N", 0.5582, 0.1999, 0.7136], ["Zr", 0.6851, 0.488, 0.9351], ["N", 0.6829, 0.2097, 0.8328], ["O", 0.9956, 0.3002, 0.8444], ["O", 0.6749, 0.3345, 0.6604], ["O", 0.8933, 0.711, 0.725], ["Zr", 0.2803, 0.2371, 0.8141], ["Zr", 0.4913, 0.6529, 0.9336], ["O", 0.2626, 0.1793, 0.7683], ["Zr", 0.4611, 0.2956, 0.7388], ["O", 0.7295, 0.1629, 0.9059], ["O", 0.4671, 0.918, 0.7222], ["O", 0.1918, 0.3419, 0.6632], ["Hf", 0.6938, 0.4001, 0.8152], ["O", 0.0281, 0.7647, 0.8388], ["Hf", 0.8068, 0.5416, 0.7536], ["O", 0.0434, 0.2387, 0.7228], ["O", 0.9881, 0.5005, 0.6635], ["O", 0.657, 0.8388, 0.9624], ["O", 0.5145, 0.3381, 0.9021], ["O", 0.7525, 0.1143, 0.7195], ["Hf", 0.0869, 0.6342, 0.8135], ["O", 0.4336, 0.0787, 0.8709], ["Zr", 0.1786, 0.6762, 0.9359], ["O", 0.0159, 0.0293, 0.6621], ["O", 0.7538, 0.6166, 0.7938], ["O", 0.4586, 0.7671, 0.7745], ["O", 0.156, 0.8152, 0.9619], ["Hf", 0.1794, 0.3841, 0.7557], ["N", 0.226, 0.5972, 0.8422], ["O", 0.4356, 0.8718, 0.8329], ["N", 0.9691, 0.9346, 0.7796], ["O", 0.1473, 0.034, 0.8995], ["Hf", 0.9024, 0.0555, 0.7475], ["Hf", 0.3469, 0.5331, 0.6891], ["N", 0.3629, 0.5586, 0.8963], ["Hf", 0.1437, 0.1533, 0.9366], ["O", 0.5117, 0.5216, 0.664], ["Hf", 0.1564, 0.412, 0.8735], ["Zr", 0.6357, 0.2647, 0.8809], ["O", 0.0763, 0.5046, 0.9044], ["O", 0.6515, 0.3226, 0.7661], ["O", 0.1917, 0.8289, 0.7199], ["O", 0.0033, 0.4966, 0.9621], ["Zr", 0.2094, 0.9403, 0.872], ["O", 0.8145, 0.1608, 0.6626], ["Hf", 0.5057, 0.494, 0.8734], ["Hf", 0.4573, 0.0678, 0.8225], ["N", 0.3322, 0.6659, 0.96], ["Zr", 0.7794, 0.2948, 0.6916], ["O", 0.1738, 0.8334, 0.6626], ["Hf", 0.6016, 0.1046, 0.752], ["Hf", 0.6297, 0.9223, 0.6947], ["O", 0.8961, 0.4727, 0.72], ["Zr", 0.1485, 0.9621, 0.7557], ["O", 0.3249, 0.6652, 0.6609], ["O", 0.0465, 0.248, 0.9077], ["O", 0.2579, 0.7978, 0.8946], ["O", 0.2895, 0.1076, 0.718], ["N", 0.4768, 0.2801, 0.8144], ["O", 0.5018, 0.0038, 0.963], ["O", 0.8355, 0.9642, 0.8332], ["O", 0.2977, 0.3503, 0.8545], ["O", 0.8218, 0.6484, 0.9624], ["Zr", 0.2925, 0.7432, 0.75], ["O", 0.6275, 0.508, 0.7287], ["O", 0.1511, 0.3198, 0.9625], ["O", 0.3197, 0.1475, 0.6628], ["O", 0.7656, 0.882, 0.7198], ["O", 0.5471, 0.8443, 0.9067], ["O", 0.5096, 0.9894, 0.6621], ["O", 0.3429, 0.4365, 0.7874], ["O", 0.1496, 0.7779, 0.7785], ["Zr", 0.361, 0.0021, 0.692], ["N", 0.8468, 0.6732, 0.6656], ["O", 0.9963, 0.0064, 0.9623], ["O", 0.801, 0.4237, 0.9091], ["O", 0.4163, 0.0236, 0.7754], ["O", 0.023, 0.2301, 0.7829], ["O", 0.0359, 0.0021, 0.7235], ["O", 0.8273, 0.1649, 0.9627], ["O", 0.2406, 0.0344, 0.8291], ["O", 0.1869, 0.5594, 0.7808], ["Hf", 0.1525, 0.1628, 0.6931], ["O", 0.3229, 0.3677, 0.7199], ["Zr", 0.9243, 0.3315, 0.9277], ["Zr", 0.8804, 0.8167, 0.8156], ["Zr", 0.6475, 0.0031, 0.9375], ["O", 0.9028, 0.4872, 0.7947], ["O", 0.5113, 0.5052, 0.9622], ["O", 0.5247, 0.6586, 0.8438], ["Hf", 0.7106, 0.6857, 0.6981], ["Hf", 0.0067, 0.6706, 0.6906], ["O", 0.3083, 0.1697, 0.9616], ["O", 0.6809, 0.4676, 0.8562], ["O", 0.7422, 0.0686, 0.7769]]}, "definitions": "The barrier for holes is the channel's valence edge less the insulator's, and that for electrons is the insulator's conduction edge less the channel's. By our own rule, the glass's valence edge passes over one filled level for every 20 anions, which in oxides usually puts it 0.2 to 0.7 eV under the highest, and with nitrogen can put it further. Its conduction edge passes over up to as many empty levels that are spread over fewer than ten atoms.", "run_times": ["r²SCAN and HSE06 on the channel's crystal (8 atoms): 8 s on 16 vCPUs (Intel Xeon).", "melt, quench and vibrations of the glass with PET-MAD, 6 runs (99 atoms): 913 to 2,389 s each on 4 vCPUs (AMD EPYC, Intel Xeon).", "r²SCAN relaxation of the glass in the DFT code, 6 runs (99 atoms): 178 to 610 s each on 16 vCPUs (Intel Xeon).", "levels of the glass in the DFT code, once with HSE06 and twice with dielectric-dependent PBE0, 6 runs (99 atoms): 324 to 1,142 s each on 16 vCPUs (AMD EPYC, Intel Xeon).", "melt and quench of the insulator on the channel with PET-MAD, 10 runs (272 atoms): 1,339 to 4,068 s each on 16 vCPUs (AMD EPYC).", "r²SCAN relaxation of the stack in the DFT code, 10 runs (368 atoms): 256 to 518 s each on 16 vCPUs (Intel Xeon)."]}